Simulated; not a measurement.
{"formula": "Na3AgSn2O6", "space_group": "C2/m", "property": "spin–orbit splittings at the band edges", "method": {"name": "r²SCAN with spin–orbit coupling", "program": "dft", "known_error": "In our tests on 11 semiconductors with no atom heavier than tellurium, r²SCAN's split-off energies were typically 5% under the measured ones (in Carrier and Wei, arXiv:cond-mat/0403409), while its gaps are usually too narrow, and its spin splittings have had only one test against measurement (Sakano et al., arXiv:1205.3005)."}, "notes": ["The bands, and so the gap, were made self-consistent with spin–orbit coupling, with no atom moved.", "The crystal has an inversion, which with time reversal keeps every level twofold, so no band's spins are split.", "The remaining notes are on the crystal's structure and ground state.", "r²SCAN puts Cu's and Ag's filled d levels too high, so such a compound's gap is typically 0.8 to 1.5 eV too narrow, and can close."], "structure": {"cell": {"a": 5.632, "b": 9.703, "c": 5.8, "beta": 109.77}, "sites": [["Na", "2a", 0, 0, 0], ["Na", "4g", 0, 0.346, 0], ["Ag", "2d", 0, 0.5, 0.5], ["Sn", "4h", 0, 0.1677, 0.5], ["O", "4i", 0.1914, 0, 0.7166], ["O", "8j", 0.2327, 0.1914, 0.2848]], "relaxed_in": "r²SCAN", "starting_structure": "a calculated one, made by putting other elements into a structure from the Materials Project or the Crystallography Open Database and relaxing it with the learned potential PET-OMat"}, "values": {"r²SCAN_gap_without_the_coupling_eV": 1.27, "r²SCAN_gap_with_the_coupling_eV": 1.25, "valence_top_at": "Γ", "conduction_bottom_at": "Γ", "valence_spin_splitting_meV": 0, "valence_spin_splitting_coefficient_α_eV_Å": 0, "conduction_spin_splitting_meV": 0, "conduction_spin_splitting_coefficient_α_eV_Å": 0}, "ground_state": {"method": "r²SCAN", "program": "dft", "energy_above_hull_meV_per_atom": 40, "magnetic_order": "none"}, "notes_on_the_results": {"notes": ["Without the coupling, neither edge is a threefold level that lies clear of the other bands, so no split-off energy is given."]}, "run_times": {"this_property": ["r²SCAN+SOC single point with band energies (12 atoms, 63 k-points, with a search for the band edges over many further k-points): 11 s on 16 vCPUs (Intel Xeon)."]}}